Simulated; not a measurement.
{"formula": "Au5Zn8", "space_group": "I-43m", "property": "Bader charges", "method": {"name": "r²SCAN, with Bader's analysis of the density", "program": "our DFT code", "known_error": "In our tests on over 100 crystals, our DFT code's and VASP's mean charges of an element differed by 0.01 e in the median, and by about 0.3 e at most, in perchlorates, where our DFT code's match a calculation with all the electrons."}, "notes": ["A Bader charge is not an oxidation state: in a salt it's usually smaller, and in an alloy it also counts how the atoms share the space.", "Our own script averages the atoms' charges, and gives any maximum of the density on a bond between two like atoms of a non-metal or metalloid to those atoms.", "Electrons between the atoms, as in an electride, count as an atom's unless the density has a maximum there.", "The values leave out spin–orbit coupling."], "structure": {"cell": {"a": 9.304}, "sites": [["Au", "8c", 0.1894, 0.1894, 0.1894], ["Au", "12e", 0.3517, 0, 0], ["Zn", "8c", 0.3936, 0.3936, 0.3936], ["Zn", "24g", 0.1836, 0.1836, 0.4735]], "relaxed_in": "r²SCAN", "starting_structure": "a measured one from the Crystallography Open Database"}, "values": {"mean_charges_e": {"Au": -0.68, "Zn": 0.42}, "mean_basin_volumes_Å3": {"Au": 20.0, "Zn": 12.7}}, "ground_state": {"method": "r²SCAN", "program": "our DFT code", "energy_above_hull_meV_per_atom": 26, "magnetic_order": "none"}, "run_times": {"this_property": ["Our DFT code, r²SCAN single point with Bader charges (26 atoms, 6×6×6 k-mesh): 72 s on 4 vCPUs (AMD EPYC)."]}}